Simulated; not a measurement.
{"formula": "Sr2Ag12Al5", "space_group": "R-3m", "property": "electric field gradients and quadrupole couplings", "method": {"name": "r²SCAN", "program": "dft", "known_error": "In our tests on 74 crystals, 83 quadrupole couplings of various elements lay typically 10% from the measured ones, and within 25% four times in five, though small ones can be far off."}, "notes": ["The gradients are for atoms at rest. Vzz is the tensor's principal value of largest size. A coupling is the size of eQVzz/h, for the isotope's tabulated quadrupole moment Q (Stone, IAEA, INDC(NDS)-0833, 2021). A site's number counts its element's sites in the structure's order."], "caution": "Some of these results are doubtful; see the notes after them.", "structure": {"cell": {"a": 9.49, "c": 14.047}, "sites": [["Sr", "6c", 0, 0, 0.3485], ["Ag", "18f", 0.2959, 0, 0], ["Ag", "18h", 0.1579, 0.8421, 0.1825], ["Al", "6c", 0, 0, 0.0948], ["Al", "9d", 0.5, 0, 0.5]], "relaxed_in": "r²SCAN", "starting_structure": "a calculated one from the Alexandria database"}, "values": {"sites": {"Sr": {"Vzz_1e21_V_per_m2": 2.93, "asymmetry": 0.0, "isotope": "87Sr", "quadrupole_coupling_size_MHz": 21.6, "highest_NQR_line_MHz": 3.6}, "Ag1": {"Vzz_1e21_V_per_m2": -5.51, "asymmetry": 0.01}, "Ag2": {"Vzz_1e21_V_per_m2": 4.71, "asymmetry": 0.97}, "Al1": {"Vzz_1e21_V_per_m2": -1.93, "asymmetry": 0.0, "Vzz_axis": "along c (towards a neighbouring Al)", "isotope": "27Al", "quadrupole_coupling_size_MHz": 6.84, "highest_NQR_line_MHz": 2.05}, "Al2": {"Vzz_1e21_V_per_m2": 1.04, "asymmetry": 0.17, "Vzz_axis": "towards a neighbouring Al", "isotope": "27Al", "quadrupole_coupling_size_MHz": 3.7, "highest_NQR_line_MHz": 1.1}}}, "ground_state": {"method": "r²SCAN", "program": "dft", "energy_above_hull_meV_per_atom": 18, "magnetic_order": "none"}, "notes_on_the_results": {"notes": ["By Löwdin's projections, Al1's p orbital along the axis of Vzz holds 0.89 electrons, and the two across it 0.82 each on average; Al2's p orbital along the axis of Vzz holds 0.80 electrons, and the two across it 0.99 each on average. These counts move charge from anions to cations, so they compare only between sites with like neighbours, and to about 0.03 electron. In our tests an imbalance of under 0.2 electron followed the gradient poorly.", "At Sr, Ag1 and Ag2, a coarser mesh of k-points may change the gradient by up to a quarter, or by 0.04 × 10²¹ V/m² where it is small.", "Where the asymmetry is near 1, Vzz's sign and axis say little."]}, "run_times": {"this_property": ["r²SCAN single point with electric field gradients, 2 runs (19 atoms): 17 s (9×9×9 k-mesh) and 22 s (7×7×7 k-mesh) on 16 vCPUs.", "r²SCAN single point (19 atoms, 7×7×7 k-mesh): 39 s on 16 vCPUs (Intel Xeon).", "Together these used 21 vCPU-minutes."]}}